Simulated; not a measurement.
{"property": "binding energies and charge levels of a defect pair", "host": "zinc-blende GaP", "formula": "GaP", "space_group": "F-43m", "defect": "N on a site of P next to a vacancy of P", "symbol": "N_P–v_P", "method": "The defects' values and the gaps are calculated by DFT, and not measured. The main ones are the hybrid HSE06's, with r²SCAN's beside them where those were obtained. The program is the DFT code, a plane-wave PAW code, at 420 eV, with one mean-value k-point in each supercell. In every functional the cell is held at r²SCAN's lattice, and the host's sites and the distances between them are r²SCAN's. At each charge r²SCAN relaxed many starts in the small cell (sites, bonds made or broken, spins and random moves), and the best of those in the main cell. HSE06 then relaxed the best few at the charges that might be stable, with further starts where a carrier might settle on one atom. In the main cell the lowest states' energies add r²SCAN's change from that k-point to a 2×2×2 mesh. Charged cells have Kumagai and Oba's correction (Phys. Rev. B 89, 195205), by our own code, with the static permittivity. Band edges are the perfect crystal's in the same functional, a hybrid's from a coarse mesh plus r²SCAN's change to a fine one, and they aren't shifted to the measured gap. As a check of the size, r²SCAN's lowest structures were relaxed again in the large cell. There is no spin–orbit coupling, dispersion term or vibrational energy. Each run's spin is collinear and fixed. Open shells with no net spin were tried only on dangling bonds in a covalent crystal, or where some moments had turned over by themselves. Holes on separate anions were mostly tried only with parallel spins, so their net spin is undecided.", "known_error": "Against 60 measured levels of pairs, most of them in Si and none a deep one in an oxide, this method's HSE06 missed by 0.09 eV on average and by at most 0.42, so close levels or spins may be in the wrong order, and 14 of the 60 came out metastable or at or beyond a band's edge. Against 18 measured binding energies HSE06 missed by 0.21 eV on average and by at most 0.74, nearly always binding too strongly. Other functionals' values weren't checked against measurements. Levels in wide-gap oxides and nitrides are probably less sure, since they move with the share of exact exchange. The large cell moved about 95% of r²SCAN's levels and bindings by 0.09 eV or less, though it tends to move a layered host's further. Searching 61 defects again, with three times the random moves, found a lower state in HSE06 for 5 of them, by 0.2 to 0.5 eV, and at 7 of 183 stable charges.", "definitions": "The two parts are nearest neighbours of their kinds of site, and an interstitial lies beside its partner or on an atom beside it. A binding energy is the separate parts' energy less the pair's, so it's positive where they attract. At a fixed charge the parts share it in the cheapest way that their counted states allow, which may leave a hole (h⁺) or an electron (e⁻) to the crystal. At a given Fermi level each has its own stable charge, and electrons come and go at that level. A neutral defect is the lowest of its neutral state and its charged ones with their carriers given to the crystal, at the band's edge or self-trapped. Each charge has the lowest sites, shape and spin that were found for it, so a level may join states on unlike sites. Levels are thermodynamic. Stable charges, structures and unlabelled values are HSE06's. A level at or just beyond an edge is of a localised state, and may lie inside the real gap, above all where HSE06's is too narrow. Another functional's values are for the same charges, from its own valence band, and may lie outside its own gap. They're left out where no such state was obtained in it, or its lowest isn't counted. A state isn't counted if a carrier has over 30% of its weight spread on the far half of the atoms, so shallow, hydrogen-like levels are missing, and such a donor or acceptor shows as charged across the gap. Nor is one in which the host breaks down at an extreme charge, by joining its anions with more holes than the parts bring or by further atoms leaving their sites, though most that have a milder charge's shape do count, as do most pairs with v_O at +2. Such states weren't searched in full. A state's energy is its cell's less the perfect cell's, with its electrons exchanged at the valence band's top and no reservoir for its atoms. Its nearest atoms are in Å from its middle. An atom's moment is the spin in its share of the cell, which can be a neighbour's dangling bond's. A small v is a vacancy.", "notes_with_values_in_HSE06_unless_they_name_another_method": ["Some of these results are doubtful; see the notes after them."], "band_gap_eV": {"HSE06": 2.24, "r2SCAN": 1.84}, "binding_energies": {"at_fixed_charge": [{"reaction": "N_P(0) + v_P(+3) → N_P–v_P(+3)", "binding_eV": {"HSE06": 0.17, "r2SCAN": 0.15, "r2SCAN_in_the_large_cell": 0.13}}, {"reaction": "N_P(0) + v_P(+1) → N_P–v_P(+1)", "binding_eV": {"HSE06": 0.12, "r2SCAN": 0.11, "r2SCAN_in_the_large_cell": 0.12}}, {"reaction": "N_P(0) + v_P(-1) → N_P–v_P(-1)", "binding_eV": {"HSE06": 0.21, "r2SCAN": 0.21, "r2SCAN_in_the_large_cell": 0.22}}, {"reaction": "N_P(0) + v_P(-3) → N_P–v_P(-3)", "binding_eV": {"HSE06": 0.39, "r2SCAN": 0.38, "r2SCAN_in_the_large_cell": 0.39}}], "by_fermi_level_in_HSE06": [{"fermi_level": "the valence band's top", "reaction": "N_P(0) + v_P(+3) → N_P–v_P(+3)", "binding_eV": {"HSE06": 0.17}}, {"fermi_level": "mid-gap", "reaction": "N_P(0) + v_P(+1) + 2 e⁻ → N_P–v_P(-1)", "binding_eV": {"HSE06": 0.14}}, {"fermi_level": "the conduction band's bottom", "reaction": "N_P(0) + v_P(-3) → N_P–v_P(-3)", "binding_eV": {"HSE06": 0.39}}], "between_neutral_defects_in_HSE06": {"binding_eV": {"HSE06": 0.24}, "with_their_carriers_in_the_crystal": []}}, "stable_charges_in_HSE06": [3, 1, -1, -3], "charge_transition_levels": [{"transition": "(+3/+1)", "above_valence_band_eV": {"HSE06": 0.2, "r2SCAN": -0.09, "r2SCAN_in_the_large_cell": -0.11}, "below_conduction_band_in_HSE06_eV": 2.04}, {"transition": "(+1/-1)", "above_valence_band_eV": {"HSE06": 1.11, "r2SCAN": 0.82, "r2SCAN_in_the_large_cell": 0.81}, "below_conduction_band_in_HSE06_eV": 1.13}, {"transition": "(-1/-3)", "above_valence_band_eV": {"HSE06": 1.98, "r2SCAN": 1.65, "r2SCAN_in_the_large_cell": 1.66}, "below_conduction_band_in_HSE06_eV": 0.26}], "levels_of_metastable_charges_between": [{"transition": "(+3/+2)", "above_valence_band_eV": {"HSE06": 0.31, "r2SCAN": -0.02}, "below_conduction_band_in_HSE06_eV": 1.93}, {"transition": "(+2/+1)", "above_valence_band_eV": {"HSE06": 0.09, "r2SCAN": -0.16}, "below_conduction_band_in_HSE06_eV": 2.15}, {"transition": "(+1/0)", "above_valence_band_eV": {"HSE06": 1.18, "r2SCAN": 0.86}, "below_conduction_band_in_HSE06_eV": 1.05}, {"transition": "(0/-1)", "above_valence_band_eV": {"HSE06": 1.03, "r2SCAN": 0.79}, "below_conduction_band_in_HSE06_eV": 1.21}, {"transition": "(-1/-2)", "above_valence_band_eV": {"HSE06": 2.0, "r2SCAN": 1.64, "r2SCAN_in_the_large_cell": 1.65}, "below_conduction_band_in_HSE06_eV": 0.24}, {"transition": "(-2/-3)", "above_valence_band_eV": {"HSE06": 1.96, "r2SCAN": 1.67, "r2SCAN_in_the_large_cell": 1.67}, "below_conduction_band_in_HSE06_eV": 0.27}], "parts_alone": {"N_P": {"stable_charges_in_HSE06": [0], "charge_transition_levels": [], "levels_at_or_just_beyond_an_edge_in_HSE06": [{"transition": "(0/-1)", "above_valence_band_eV": {"HSE06": 2.28, "r2SCAN": 1.89, "r2SCAN_in_the_large_cell": 1.89}, "below_conduction_band_in_HSE06_eV": -0.05}]}, "v_P": {"stable_charges_in_HSE06": [3, 1, -1, -3], "charge_transition_levels": [{"transition": "(+3/+1)", "above_valence_band_eV": {"HSE06": 0.17, "r2SCAN": -0.11, "r2SCAN_in_the_large_cell": -0.11}, "below_conduction_band_in_HSE06_eV": 2.07}, {"transition": "(+1/-1)", "above_valence_band_eV": {"HSE06": 1.15, "r2SCAN": 0.87, "r2SCAN_in_the_large_cell": 0.87}, "below_conduction_band_in_HSE06_eV": 1.09}, {"transition": "(-1/-3)", "above_valence_band_eV": {"HSE06": 2.08, "r2SCAN": 1.74, "r2SCAN_in_the_large_cell": 1.75}, "below_conduction_band_in_HSE06_eV": 0.16}], "levels_of_metastable_charges_between": [{"transition": "(+3/+2)", "above_valence_band_eV": {"HSE06": 0.25, "r2SCAN": -0.07, "r2SCAN_in_the_large_cell": -0.06}, "below_conduction_band_in_HSE06_eV": 1.98}, {"transition": "(+2/+1)", "above_valence_band_eV": {"HSE06": 0.09, "r2SCAN": -0.16, "r2SCAN_in_the_large_cell": -0.16}, "below_conduction_band_in_HSE06_eV": 2.15}, {"transition": "(+1/0)", "above_valence_band_eV": {"HSE06": 1.31, "r2SCAN": 0.98, "r2SCAN_in_the_large_cell": 0.97}, "below_conduction_band_in_HSE06_eV": 0.93}, {"transition": "(0/-1)", "above_valence_band_eV": {"HSE06": 1.0, "r2SCAN": 0.77, "r2SCAN_in_the_large_cell": 0.76}, "below_conduction_band_in_HSE06_eV": 1.24}, {"transition": "(-1/-2)", "above_valence_band_eV": {"HSE06": 2.12, "r2SCAN": 1.75, "r2SCAN_in_the_large_cell": 1.76}, "below_conduction_band_in_HSE06_eV": 0.12}, {"transition": "(-2/-3)", "above_valence_band_eV": {"HSE06": 2.04, "r2SCAN": 1.73, "r2SCAN_in_the_large_cell": 1.73}, "below_conduction_band_in_HSE06_eV": 0.2}]}}, "states": [{"method": "HSE06, with r²SCAN's change to the finer mesh in its energy", "charge": 3, "stable_for_fermi_levels_eV": [0.0, 0.2], "net_spin_μB": 0, "structure": "One N lies on a 4-fold site of P, with 4 Ga at 1.94 to 2.11 Å. A 4-fold site of P is empty, 3.95 Å from the N.", "energy_eV": {"HSE06": 1131.849}, "of_which_Kumagai_Oba_correction_eV": 0.684, "nearest_atoms": ["N 1.40 -0.01 1.40", "Ga 0.46 -1.43 0.46", "Ga 0.17 1.17 2.57", "Ga 2.57 1.17 0.17", "Ga 2.63 -1.20 2.63", "Ga 0.26 1.66 -3.05", "Ga -3.05 1.66 0.26", "Ga -3.08 -1.64 -3.08"]}, {"method": "HSE06, with r²SCAN's change to the finer mesh in its energy", "charge": 2, "stable_for_fermi_levels_eV": null, "net_spin_μB": 1, "structure": "One N lies on a 4-fold site of P, with 4 Ga at 1.95 to 2.09 Å. A 4-fold site of P is empty, 3.93 Å from the N. Its largest moments, in μB, are 0.23 on Ga, 0.22 on Ga, 0.12 on Ga and 0.11 on Ga.", "energy_eV": {"HSE06": 1132.155}, "of_which_Kumagai_Oba_correction_eV": 0.247}, {"method": "HSE06, with r²SCAN's change to the finer mesh in its energy", "charge": 1, "stable_for_fermi_levels_eV": [0.2, 1.11], "net_spin_μB": 0, "structure": "One N lies on a 4-fold site of P, with 4 Ga at 1.95 to 2.09 Å. A 4-fold site of P is empty, 3.92 Å from the N.", "energy_eV": {"HSE06": 1132.241}, "of_which_Kumagai_Oba_correction_eV": 0.028, "nearest_atoms": ["N 1.39 -0.01 1.39", "Ga 0.40 -1.38 0.41", "Ga -2.67 1.11 -0.33", "Ga -2.69 -1.05 -2.51", "Ga 2.56 1.17 0.17", "Ga 0.14 1.19 2.52", "Ga 2.60 -1.20 2.61", "Ga 0.07 1.51 -2.89"]}, {"method": "HSE06, with r²SCAN's change to the finer mesh in its energy", "charge": 0, "stable_for_fermi_levels_eV": null, "net_spin_μB": 1, "structure": "One N lies on a 4-fold site of P, with 4 Ga at 2.02 to 2.06 Å. A 4-fold site of P is empty, 3.97 Å from the N. Its largest moments, in μB, are 0.41 on Ga.", "energy_eV": {"HSE06": 1133.426}, "of_which_Kumagai_Oba_correction_eV": 0}, {"method": "HSE06, with r²SCAN's change to the finer mesh in its energy", "charge": -1, "stable_for_fermi_levels_eV": [1.11, 1.98], "net_spin_μB": 0, "structure": "One N lies on a 4-fold site of P, with 4 Ga at 2.02 to 2.08 Å. A 4-fold site of P is empty, 3.92 Å from the N. Of the host's other atoms, these have drawn together: Ga–Ga from 3.85 to 2.79 Å and Ga–Ga from 3.85 to 2.84 Å.", "energy_eV": {"HSE06": 1134.451}, "of_which_Kumagai_Oba_correction_eV": 0.175, "nearest_atoms": ["N -1.41 0.03 -1.36", "Ga 2.82 0.94 0.40", "Ga -0.07 0.97 2.26", "Ga -2.51 -1.19 -2.53", "Ga 2.85 -1.03 2.38", "Ga -2.59 1.21 -0.21", "Ga -0.14 1.16 -2.48", "Ga -0.25 -0.88 0.11"], "next_state_found": {"method": "HSE06", "higher_by_eV": {"HSE06": 0.39}, "net_spin_μB": 0, "structure": "One Ga lies between the sites, with 2 P at 2.48 to 2.59 Å and 2 Ga at 2.51 to 2.75 Å. One N lies 0.40 Å from a 4-fold site of P, with 3 Ga at 1.90 to 1.91 Å. A 4-fold site of P is empty, 1.33 Å from the Ga and 4.19 Å from the N. A 4-fold site of Ga is empty, 1.24 Å from the Ga and 2.76 Å from the N. The two empty sites are 2.36 Å apart. Those two atoms are 3.71 Å apart."}}, {"method": "HSE06, with r²SCAN's change to the finer mesh in its energy", "charge": -2, "stable_for_fermi_levels_eV": null, "net_spin_μB": 1, "structure": "One N lies on a 4-fold site of P, with 4 Ga at 1.99 to 2.16 Å. A 4-fold site of P is empty, 3.97 Å from the N. Of the host's other atoms, these have drawn together: Ga–Ga from 3.85 to 2.76 Å. Its largest moments, in μB, are 0.23 on Ga, 0.10 on Ga and 0.10 on Ga.", "energy_eV": {"HSE06": 1136.45}, "of_which_Kumagai_Oba_correction_eV": 0.55}, {"method": "HSE06, with r²SCAN's change to the finer mesh in its energy", "charge": -3, "stable_for_fermi_levels_eV": [1.98, 2.24], "net_spin_μB": 0, "structure": "One N lies on a 4-fold site of P, with 4 Ga at 1.98 to 2.20 Å. A 4-fold site of P is empty, 3.98 Å from the N. Of the host's other atoms, these have drawn together: Ga–Ga from 3.85 to 2.79 Å and Ga–Ga from 3.85 to 2.76 Å.", "energy_eV": {"HSE06": 1138.414}, "of_which_Kumagai_Oba_correction_eV": 1.116, "nearest_atoms": ["N 0.05 1.41 1.41", "Ga -0.83 -2.49 -2.51", "Ga 0.77 -0.24 -2.59", "Ga 0.80 -2.59 -0.24", "Ga -1.19 2.50 2.50", "Ga 1.17 2.50 0.15", "Ga 1.17 0.15 2.50", "Ga -0.74 -0.04 -0.05"], "next_state_found": {"method": "HSE06, with r²SCAN's change to the finer mesh in its energy", "higher_by_eV": {"HSE06": 0.27}, "net_spin_μB": 0, "structure": "One N lies 0.40 Å from a 4-fold site of P, with 3 Ga at 1.90 to 1.91 Å. A 4-fold site of P is empty, 4.18 Å from the N. Of the host's other atoms, these have drawn together: Ga–Ga from 3.85 to 2.73 Å, Ga–Ga from 3.85 to 2.58 Å and Ga–Ga from 3.85 to 2.66 Å."}}, {"method": "HSE06, with r²SCAN's change to the finer mesh in its energy", "charge": -4, "stable_for_fermi_levels_eV": null, "net_spin_μB": 1, "structure": "One N lies on a 4-fold site of P, with 4 Ga at 1.96 to 2.31 Å. A 4-fold site of P is empty, 3.98 Å from the N. Of the host's other atoms, these have drawn together: Ga–Ga from 3.85 to 2.75 Å, Ga–Ga from 3.85 to 2.90 Å, Ga–Ga from 3.85 to 2.75 Å and Ga–Ga from 3.85 to 2.90 Å. Its largest moments, in μB, are 0.13 on Ga, 0.11 on Ga and 0.11 on Ga.", "energy_eV": {"HSE06": 1141.2}, "of_which_Kumagai_Oba_correction_eV": 1.869}], "search": {"charges_tried": [-5, -4, -3, -2, -1, 0, 1, 2, 3, 4, 5], "r2SCAN_relaxations_in_the_small_cell": 503, "r2SCAN_relaxations_in_the_main_cell": 145, "HSE06_relaxations": 36}, "host_crystal": {"lattice": "relaxed in r²SCAN", "primitive_cell_Å": ["2.7255 -2.7255 0.0000", "-2.7255 0.0000 -2.7255", "2.7255 2.7255 0.0000"], "atoms_Å": ["Ga 0.0000 0.0000 0.0000", "P 1.3628 -1.3628 -1.3627"], "static_permittivity_in_r2SCAN_xx_yy_zz": [11.4, 11.4, 11.4], "supercells": {"small": {"atoms": 64, "nearest_image_Å": 10.9}, "main": {"atoms": 216, "nearest_image_Å": 16.4, "matrix": [[-3, -6, -3], [-3, 0, 3], [-3, 0, -3]], "k_point": [0.23, -0.23, -0.25]}, "large": {"atoms": 512, "nearest_image_Å": 21.8}}}, "notes_on_the_results": {"notes_with_values_in_HSE06_unless_they_name_another_method": ["N_P–v_P(-3) is metastable: in r²SCAN the same atoms are 0.50 eV lower as another defect, which isn't counted and wasn't itself searched. There: One Ga lies on a 4-fold site of P, with 3 Ga at 2.37 to 2.39 Å. One N lies 0.42 Å from a 4-fold site of P, with 3 Ga at 1.91 Å. A 4-fold site of Ga is empty, 2.27 Å from the Ga and 2.78 Å from the N. Those two atoms are 4.17 Å apart.", "In r²SCAN, at some Fermi levels, the atoms of N_P–v_P are lower as another defect of charge -3, which isn't counted. There: One Ga lies on a 4-fold site of P, with 3 Ga at 2.37 to 2.39 Å. One N lies 0.42 Å from a 4-fold site of P, with 3 Ga at 1.91 Å. A 4-fold site of Ga is empty, 2.27 Å from the Ga and 2.78 Å from the N. Those two atoms are 4.17 Å apart.", "v_P(-3) is metastable: in r²SCAN the same atoms are 0.50 eV lower as another defect, which isn't counted and wasn't itself searched. There: One Ga lies on a 4-fold site of P, with 3 Ga at 2.39 Å. A 4-fold site of Ga is empty, 2.23 Å from the Ga.", "In r²SCAN, at some Fermi levels, the atoms of v_P are lower as another defect of charge -3, which isn't counted. There: One Ga lies on a 4-fold site of P, with 3 Ga at 2.39 Å. A 4-fold site of Ga is empty, 2.23 Å from the Ga.", "The search of v_P(-3) was cut short, or few of its relaxations ended as this defect, so a lower state may be missing."]}, "run_times": ["search of many r²SCAN relaxations, four at a time, in the small cell, 15 runs (63 to 64 atoms): 735 to 1,497 s each on 16 vCPUs (AMD EPYC, Intel Xeon).", "r²SCAN relaxation, in the main cell, 147 runs: 4 to 19 s each on one H100.", "HSE06 band edges, in the primitive cell (2 atoms): 6 s on 32 vCPUs (AMD EPYC).", "r²SCAN band edges, in the primitive cell, 2 runs (2 atoms): 5 to 24 s each on 32 vCPUs (AMD EPYC).", "HSE06 relaxation, in the main cell, 37 runs: 10 to 38 s each on one H100.", "r²SCAN single point, in the main cell on 2×2×2 k-points, 47 runs: 7 to 14 s each on one H100.", "r²SCAN single point, in the main cell, 18 runs: 4 to 7 s each on one H100.", "r²SCAN relaxation, in the large cell, 6 runs: 11 to 36 s each on one H100."]}